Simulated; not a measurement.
{"formula": "TeO2", "space_group": "Fdd2", "property": "point defect", "of": {"defect": "interstitial O"}, "method": {"name": "HSE06 supercell at one k-point, with the atoms held where r²SCAN left them after a search in PBEsol, and corrected for its size", "program": "VASP 6.6.1, with our DFT code for the band gap and the permittivities, and pydefect 0.10.1 for the correction"}, "notes": ["Charges from 0 to −2 were calculated, in a supercell of 54 atoms whose images lie 10.0 Å apart. There, at one mean-value k-point, away from Γ, VASP relaxed seven defect structures with PBEsol, and then, with r²SCAN, the best at each charge that the defect held. A relaxation stops, often at its first step in the second functional, once it is predicted to gain under 4 meV more in the first or 8 meV in the second, and that gain is counted. One that runs out of steps may have up to 50 meV left. The size correction (after Kumagai and Oba) uses a static permittivity of 5 to 28 by axis.", "Only the nearest neighbours are listed, so longer bonds may be left out.", "The remaining notes are on the crystal's structure and ground state.", "The gap in r²SCAN is typically 20 to 30% too narrow, by our tests."], "caution": "Some of these results are doubtful; see the notes after them.", "structure": {"cell": {"a": 8.207, "b": 10.389, "c": 4.496}, "sites": [["Te", "8a", 0, 0, 0], ["O", "16b", 0.1015, 0.1879, 0.9641]], "relaxed_in": "r²SCAN", "starting_structure": "a calculated one from the Alexandria database"}, "values": {"host_band_gap_eV": 4.4, "stable_charges": [0, -2], "further_charges_may_be_stable": true, "transition_levels": [{"charges": "0/-2", "above_valence_band_eV": 2.21, "below_conduction_band_eV": 2.19}]}, "ground_state": {"method": "r²SCAN", "program": "our DFT code", "energy_above_hull_meV_per_atom": 15, "magnetic_order": "none"}, "notes_on_the_results": {"notes": ["VASP then ran HSE06 on four of the defect's structures and on the perfect cell, with the atoms held. Those are the states that were stable in r²SCAN or might become so, and the hybrid hasn't tested any other charge. The valence-band top is the perfect cell's highest level, moved by r²SCAN's step from its k-point to the true top, and the gap of 4.4 eV is HSE06's by our DFT code. These values leave out spin–orbit coupling, which narrows the ground state's gap by 0.04 eV.", "As the Fermi level rises through the gap, the defect's charge goes from 0 to −2. (0/−2) lies 2.21 eV above the valence-band top and 2.19 eV below the conduction-band bottom. It takes more than one electron at once (negative U), and there the charge −1 lies 0.40 eV higher. No positive state was found to be stable in the gap.", "Counting from the valence-band top, the study from r²SCAN's energies, in the same gap, has (0/−2) at 2.23 eV.", "At a charge of −2, it has 2 Te at 2.00 to 2.04 Å and 2 O at 2.37 to 2.44 Å, and one O atom has moved 1.0 Å away from it. At a charge of 0, it has 1 Te at 1.79 Å.", "No run was made at a positive charge, since the search stops where PBEsol shows no level of the defect's own for more holes, so such a state isn't ruled out.", "HSE06 often makes so wide a gap too narrow, by a few tenths of an eV or, in the widest, by over 2 eV, so levels may lie further from one edge or both than is given, and one just inside the true gap may be missed.", "The remaining notes are on the crystal's structure and ground state.", "The crystal lies 15 meV per atom above another structure of this formula, a measured one (COD 1520934) in space group P2_12_12_1.", "Another structure of this formula, a measured one (COD 1530871) in space group P4_32_12, lies 14 meV per atom below the crystal."], "on_the_method": {"known_error": "This sort of defect wasn't checked systematically, but donors' levels deeper than 0.1 eV were 0.3 eV from measured ones on average, and anion vacancies' 0.5 eV."}}, "run_times": {"this_property": ["Our DFT code, r²SCAN single point (6 atoms, 5×5×5 k-mesh): 5 s on 4 vCPUs (AMD EPYC).", "Our DFT code, HSE06 single point with band energies (6 atoms, 75 k-points, bands at 3 k-points): 23 s on 16 vCPUs (AMD EPYC).", "Our DFT code, r²SCAN single point with band energies (6 atoms, 7×7×7 k-mesh, bands at 4 k-points): 8 s on 4 vCPUs (AMD EPYC).", "Our DFT code, r²SCAN DFPT Γ-point phonons, permittivity and Born charges with their ground state (6 atoms, 5×5×5 k-mesh, further k-points of its own for the field's response): 11 s on 16 vCPUs (AMD EPYC).", "pydefect, finite-size charge corrections, 16 runs: 2 to 4 s each on 4 vCPUs (AMD EPYC), summing to 42 s.", "Its runs, timed or not, include those on the perfect crystal, and the semilocal search for the defect's structures."]}}